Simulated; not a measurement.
{"formula": "PtSnSe", "space_group": "Pca2_1", "property": "point defect", "of": {"defect": "N on Se's site"}, "method": {"name": "r²SCAN supercell at one k-point, searched from several starting structures in PBEsol, corrected for its size, and set against HSE06's band edges", "program": "VASP 6.6.1, with our DFT code for the band edges and the permittivity, and pydefect 0.10.1 for the correction", "known_error": "Twenty-four acceptors' levels were 0.26 eV from measured ones on average, and mostly too deep; formation energies were 0.5 eV off for Schottky and Frenkel pairs, nearly all in halides, and a like calculation of neutral oxygen vacancies was 0.8 eV off."}, "notes": ["Charges from +3 to −1 were calculated, in a supercell of 48 atoms whose images lie 10.9 Å apart. There, at one mean-value k-point, away from Γ, VASP relaxed 15 defect structures with PBEsol, and then, with r²SCAN, the best at each charge that the defect held. A relaxation stops, often at its first step in the second functional, once it is predicted to gain under 4 meV more in the first or 8 meV in the second, and that gain is counted. One that runs out of steps may have up to 50 meV left. The size correction (after Kumagai and Oba) uses a static permittivity of 25 to 29 by axis.", "N₂ is taken as no richer than at 1000 K and 1 bar, and all else is at 0 K."], "caution": "Some of these results are doubtful; see the notes after them.", "values": {"host_band_gap_eV": 0.64, "stable_charges": [0, -1], "transition_levels": [{"charges": "0/-1", "above_valence_band_eV": 0.39, "below_conduction_band_eV": 0.25}], "formation_energy_with_fermi_level_at_valence_band_top_eV": {"+2": 5.09, "+1": 4.76, "0": 4.3, "-1": 4.69}, "formation_energy_with_fermi_level_in_mid_gap_eV": 4.3, "growth_for_these_energies": {"favours_the_defect": "most", "chemical_potentials_from_elements_at_0_K_eV": {"N": -1.03, "Se": -0.7}, "in_equilibrium_with": ["N₂ gas at 1000 K and 1 bar", "solid PtSn from the Materials Project"]}, "unpaired_electrons": {"0": 1, "-1": 0}, "capture_of_a_carrier": {"charge_before": -1, "captures": "hole", "zero_phonon_line_eV": 0.39, "relaxation_energy_eV": 0.44, "mean_phonon_energy_meV": 10, "huang_rhys_factor": 43.1, "classical_barrier_to_nonradiative_capture_eV": 0.0, "emission_peak_if_radiative_eV": null, "emission_width_at_300_K_eV": null}}, "structure": {"cell": {"a": 6.319, "b": 6.335, "c": 6.297}, "sites": [["Pt", "4a", 0.0009, 0.2457, 0], ["Sn", "4a", 0.1207, 0.6276, 0.1201], ["Se", "4a", 0.1223, 0.1286, 0.3783]], "relaxed_in": "r²SCAN", "starting_structure": "a calculated one from the Materials Cloud three-dimensional crystals database, as copied in the data set Massive Atomic Diversity"}, "ground_state": {"method": "r²SCAN", "program": "our DFT code", "energy_above_hull_meV_per_atom": 0, "magnetic_order": "none"}, "notes_on_the_results": {"notes": ["Aligned by the mean electrostatic potential, HSE06's valence-band top lies 0.18 eV below r²SCAN's, and its conduction-band bottom 0.03 eV above r²SCAN's, whose gap is 0.43 eV with the supercell's settings. These values leave out spin–orbit coupling, which hardly changes the ground state's gap. Unless it is said below, a deep level stays put while those edges move, so its depth changes by that edge's shift.", "No positive state was found to be stable in the gap (though the crossing (+1/0) lies only 0.46 eV inside the valence band).", "At a charge of −1, it has 1 Sn at 2.14 Å and 3 Pt at 2.42 to 2.48 Å, where Se had 3 Pt at 2.61 Å and 1 Sn at 2.66 Å. At a charge of 0, with one unpaired electron and 69% of the atoms' spin on one N, it has 1 Sn at 2.19 Å and 2 Pt at 2.20 to 2.24 Å, where Se had 3 Pt at 2.61 Å and 1 Sn at 2.66 Å (of which 1 Pt is now 3.37 Å away), and lies 0.7 Å off the site.", "At a charge of +1 it or the atoms near it can rearrange, but the best such structure that was found misses being stable by 0.46 eV where it comes nearest: it has 1 Se at 2.00 Å, 1 Sn at 2.29 Å and 2 Pt at 2.30 to 2.36 Å, where Se had 3 Pt at 2.61 Å and 1 Sn at 2.66 Å (of which 1 Pt is now 3.92 Å away), and lies 1.2 Å off the site.", "At a charge of −1 the defect can capture a hole from the valence-band top, which frees 0.39 eV. The atoms then move, by 6.2 amu^½ Å in mass-weighted distance, and give 0.44 eV to phonons, which is more than that, so it gives off no light. By the forces that set off that motion, the phonons' mean energy is 10 meV, and so the Huang–Rhys factor is 43. The two states' parabolas cross 0.00 eV up, which is the classical barrier to capture without light. Any error in HSE06's gap passes into these energies. Stiff modes rule the phonons' mean energy, so the Huang–Rhys factor is a lower bound. In our tests in GaN, this method's emission peaks were 0.15 to 0.9 eV too low.", "With the Fermi level at the valence-band top, the formation energy is 5.54 eV at a charge of +3. By these runs that charge is never stable, and in a larger cell the defect may not keep it.", "At a charge of +2, where it isn't stable, the last carriers may be the band's own, which only so small a cell holds near the defect. Only the nearest neighbours are listed, so longer bonds may be left out.", "The remaining notes are on the crystal's structure and ground state.", "In r²SCAN, a gap as narrow as this crystal's is often half the real one, or less."]}, "run_times": {"this_property": ["Our DFT code, r²SCAN single point (12 atoms, 36 k-points): 12 s on 4 vCPUs (AMD EPYC).", "Our DFT code, HSE06 single point with band energies, 2 runs (12 atoms, 54 k-points): 1.8 min (bands at 1 k-point) and 2.9 min (bands at 6 k-points) on 16 vCPUs (AMD EPYC).", "Our DFT code, HSE06 single point (12 atoms, 54 k-points): 75 s on 16 vCPUs (AMD EPYC).", "Our DFT code, r²SCAN single point with band energies (12 atoms, 5×5×5 k-mesh, bands at 4 k-points): 19 s on 4 vCPUs (AMD EPYC).", "Our DFT code, r²SCAN DFPT Γ-point phonons, permittivity and Born charges with their ground state (12 atoms, 150 k-points, 576-point k-mesh for the density and further k-points of its own for the field's response): 5.6 min on 16 vCPUs (AMD EPYC).", "pydefect, finite-size charge corrections, 17 runs: 2 to 3 s each on 4 vCPUs (Intel Xeon), summing to 35 s.", "Its runs, timed or not, include those on the perfect crystal, and any on an element, but not those behind its hull of competing phases."]}}